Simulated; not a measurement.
{"formula": "Ba8IrPt2In", "space_group": "P2/m", "property": "Mössbauer parameters", "of": {"nucleus": "193Ir"}, "method": {"name": "r²SCAN", "program": "dft", "known_error": "These runs use the DFT code's usual PAW data, as the ground state did."}, "notes": ["The hyperfine field rests on the calculated magnetic order, leaves out its orbital and dipolar parts, which can be as large, and isn't given as a value. It has hardly been tested at this nucleus, and may be several times off.", "Spin–orbit coupling is left out, which can move the gradients at and beside Ir, Pt and In. In our tests it moved some heavy elements' by next to nothing, and Bi's in Bi₂Se₃ by over half.", "The gradients are those of the magnetic state, whose order, uneven filling of the orbitals or slight distortion can give a site a gradient or an asymmetry that the structure's symmetry forbids.", "Where the asymmetry is near 1, the signs and Vzz's axis say little."], "caution": "The crystal's structure or ground state is in some doubt; see the notes after the results.", "values": {"sites": {"Ir": {"isomer_shift_mm_per_s": 3.08, "quadrupole_splitting_mm_per_s": -0.79, "Vzz_1e21_V_per_m2": -4.56, "asymmetry": 0.87, "Vzz_axis": "towards a neighbouring Ba", "contact_hyperfine_field_T": null}}}, "structure": {"cell": {"a": 7.549, "b": 9.703, "c": 7.599, "beta": 91.22}, "sites": [["Ba", "2m", 0.2833, 0, 0.6968], ["Ba", "2n", 0.3066, 0.5, 0.6667], ["Ba", "4o", 0.2128, 0.2206, 0.1908], ["Ir", "1a", 0, 0, 0], ["Pt", "2l", 0.5, 0.244, 0.5], ["In", "1b", 0, 0.5, 0]], "relaxed_in": "r²SCAN", "starting_structure": "a calculated one from the Alexandria database"}, "ground_state": {"method": "r²SCAN", "program": "dft", "energy_above_hull_meV_per_atom": 68, "magnetic_order": "ferromagnetic", "kind_of_order_is_decided_in_this_method": false}, "notes_on_the_results": {"notes": ["The parameters are for atoms at rest. Velocities are for the γ ray of 73 keV. The splitting has the sign of eQVzz, for the ground level's tabulated quadrupole moment Q of +751 mb (Stone, IAEA, INDC(NDS)-0833, 2021).", "At Ir the calculation gives a contact hyperfine field of +4.6 T, counted as positive along the crystal's net spin moment.", "The isomer shift is against Ir metal, from the density at the nucleus by a straight line that is fitted to the measured shifts of 7 sites. So few sites make the known error itself unsure, and five of them are complex ions, which we calculated in salts of our own choice.", "The remaining notes are on the crystal's structure and ground state.", "The magnetic order is undecided, since no order with opposed spins was tried. DFT often gives a metal weak moments that the real one lacks, so this one's may not be real."]}, "run_times": {"this_property": ["r²SCAN single point with electric field gradients (12 atoms, 360 k-points, spin-polarised): 7.2 min on 16 vCPUs (Intel Xeon).", "r²SCAN single point with electric field gradients on a coarser k-mesh as a check (12 atoms, 160 k-points, spin-polarised): 2.1 min on 16 vCPUs (Intel Xeon).", "Together these used 2.5 vCPU-hours."]}}